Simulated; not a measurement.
{"formula": "BiCuRuO5", "space_group": "C2/c", "property": "electric field gradients and quadrupole couplings", "method": {"name": "r²SCAN+U (U = 3 eV on Cu)", "program": "dft", "known_error": "In our tests on 74 crystals, none a known magnet or with a U, 83 quadrupole couplings lay typically 10% from the measured ones, but small ones can be far off, and in four salts with nearly degenerate d orbitals Fe's Mössbauer splittings were mostly 1.6 to 3 times too large."}, "notes": ["The gradients are for atoms at rest. Vzz is the tensor's principal value of largest size. A coupling is the size of eQVzz/h, for the isotope's tabulated quadrupole moment Q (Stone, IAEA, INDC(NDS)-0833, 2021, and for Bi arXiv:2503.19488). A site's number counts its element's sites in the structure's order. The gradients are calculated with harder PAW data than usual, which can change the gradients at elements other than Bi by about a tenth.", "Spin–orbit coupling is left out, which can move the gradients at and beside Bi. In our tests it moved some heavy elements' by next to nothing, and Bi's in Bi₂Se₃ by over half.", "The remaining notes are on the crystal's structure and ground state.", "r²SCAN+U puts Cu's and Ag's filled d levels too high, so such a compound's gap is typically 0.8 to 1.5 eV too narrow, and can close."], "caution": "Some of these results are doubtful; see the notes after them.", "values": {"sites": {"Bi": {"Vzz_1e21_V_per_m2": -44.3, "asymmetry": 0.74, "Vzz_axis": "along b (towards a neighbouring O)", "isotope": "209Bi", "quadrupole_coupling_size_MHz": 452, "highest_NQR_line_MHz": 71.8}, "Cu": {"Vzz_1e21_V_per_m2": 5.58, "asymmetry": 0.57, "isotope": "63Cu", "quadrupole_coupling_size_MHz": 29.7, "highest_NQR_line_MHz": 15.6}, "Ru": {"Vzz_1e21_V_per_m2": 5.83, "asymmetry": 0.32, "isotope": "101Ru", "quadrupole_coupling_size_MHz": 64.9, "highest_NQR_line_MHz": 19.1}, "O1": {"Vzz_1e21_V_per_m2": -9.63, "asymmetry": 0.44, "isotope": "17O", "quadrupole_coupling_size_MHz": 5.96, "highest_NQR_line_MHz": 1.73}, "O2": {"Vzz_1e21_V_per_m2": -3.77, "asymmetry": 0.6, "isotope": "17O", "quadrupole_coupling_size_MHz": 2.33, "highest_NQR_line_MHz": 0.66}, "O3": {"Vzz_1e21_V_per_m2": 3.3, "asymmetry": 0.99, "isotope": "17O", "quadrupole_coupling_size_MHz": 2.04, "highest_NQR_line_MHz": 0.541}}}, "structure": {"cell": {"a": 6.931, "b": 9.397, "c": 7.292, "beta": 117.13}, "sites": [["Bi", "4e", 0, 0.0521, 0.25], ["Cu", "4e", 0, 0.4429, 0.25], ["Ru", "4c", 0.25, 0.25, 0], ["O", "4e", 0, 0.8223, 0.25], ["O", "8f", 0.0665, 0.2981, 0.0986], ["O", "8f", 0.2298, 0.0446, 0.081]], "relaxed_in": "r²SCAN+U (U = 3 eV on Cu)", "starting_structure": "a calculated one from the Alexandria database"}, "ground_state": {"method": "r²SCAN+U", "program": "dft", "energy_above_hull_meV_per_atom": 123, "magnetic_order": "none"}, "notes_on_the_results": {"notes": ["By Löwdin's projections, Bi's p orbital along the axis of Vzz holds 0.59 electrons, and the two across it 0.50 each on average. These counts move charge from anions to cations, so they compare only between sites with like neighbours, and to about 0.03 electron. In our tests an imbalance of under 0.2 electron followed the gradient poorly.", "Where the asymmetry is near 1, Vzz's sign and axis say little.", "The remaining notes are on the crystal's structure and ground state.", "Started from a learned potential's guess instead, DFT relaxes the crystal into another form, with space group Cm and 12.16 Å³ per atom, which is 99 meV per atom lower, and which the energy above the hull doesn't count."]}, "run_times": {"this_property": ["r²SCAN+U single point with electric field gradients (16 atoms, 175 k-points, 800 eV cutoff): 23 s on 16 vCPUs (AMD EPYC).", "r²SCAN+U single point (16 atoms, 175 k-points): 20 s on 16 vCPUs (AMD EPYC).", "Together these used 11 vCPU-minutes."]}}